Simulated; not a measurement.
{"formula": "ScGeSbO6", "space_group": "P4_2nm", "property": "infrared spectrum", "method": {"name": "r²SCAN, from the harmonic vibrations at Γ and the Born charges", "program": "dft", "known_error": "In our tests of r²SCAN on 200 measured infrared and Raman lines of 41 crystals, half of the frequencies were within 1.6% and nine in ten within 7%, soft ones worst, but no intensity was compared with a measurement."}, "notes": ["By symmetry, the optical modes are 3B1 + 9B2, seen in Raman spectra alone; 8A1 + 14E, seen in both Raman and infrared spectra; and 3A2, seen in neither.", "Only a few kinds of bond are examined in naming a mode's motion, so it may also stretch others.", "The lines are at their harmonic, transverse frequencies. Stability away from Γ wasn't calculated. Intensities are areas, averaged over directions and for a mole of the formula as it's written. A relative one has the largest as 100, and is null where symmetry forbids the line. Brackets give the direction of the field that is absorbed. Only the main shares of the kinetic energy are given.", "The values leave out spin–orbit coupling.", "The remaining notes are on the crystal's structure and ground state.", "The gap in r²SCAN is typically 20 to 30% too narrow, by our tests."], "values": {"infrared_active_lines": 22, "strongest_line_cm-1": 442, "its_intensity_km_per_mol": 2879, "total_intensity_km_per_mol": 8481, "highest_polar_longitudinal_frequency_cm-1": 785, "lines": [{"frequency_cm-1": 124, "symmetry": "E (⊥ c)", "relative_intensity": 0, "raman_active": true, "kinetic_energy": "Sb 64%, Sc 20%"}, {"frequency_cm-1": 130, "symmetry": "B1", "relative_intensity": null, "raman_active": true, "kinetic_energy": "O 100%"}, {"frequency_cm-1": 149, "symmetry": "E (⊥ c)", "relative_intensity": 0, "raman_active": true, "kinetic_energy": "Ge 50%, Sc 37%"}, {"frequency_cm-1": 181, "symmetry": "B2", "relative_intensity": null, "raman_active": true, "kinetic_energy": "Sb 51%, Ge 24%, Sc 16%"}, {"frequency_cm-1": 206, "symmetry": "A2", "relative_intensity": null, "raman_active": false, "kinetic_energy": "O 100%"}, {"frequency_cm-1": 243, "symmetry": "E (⊥ c)", "relative_intensity": 12, "raman_active": true, "kinetic_energy": "O 51%, Sc 35%"}, {"frequency_cm-1": 253, "symmetry": "A2", "relative_intensity": null, "raman_active": false, "kinetic_energy": "O 100%"}, {"frequency_cm-1": 262, "symmetry": "E (⊥ c)", "relative_intensity": 0, "raman_active": true, "kinetic_energy": "Ge 43%, Sb 39%, O 17%"}, {"frequency_cm-1": 276, "symmetry": "B2", "relative_intensity": null, "raman_active": true, "kinetic_energy": "Ge 43%, Sb 32%, O 20%"}, {"frequency_cm-1": 279, "symmetry": "E (⊥ c)", "relative_intensity": 54, "raman_active": true, "kinetic_energy": "O 65%, Ge 33%"}, {"frequency_cm-1": 300, "symmetry": "E (⊥ c)", "relative_intensity": 7, "raman_active": true, "kinetic_energy": "O 78%"}, {"frequency_cm-1": 310, "symmetry": "E (⊥ c)", "relative_intensity": 6, "raman_active": true, "kinetic_energy": "O 54%, Sc 41%"}, {"frequency_cm-1": 327, "symmetry": "B1", "relative_intensity": null, "raman_active": true, "kinetic_energy": "O 100%"}, {"frequency_cm-1": 330, "symmetry": "B2", "relative_intensity": null, "raman_active": true, "kinetic_energy": "Sc 56%, O 26%, Ge 16%"}, {"frequency_cm-1": 335, "symmetry": "A1 (∥ c)", "relative_intensity": 2, "raman_active": true, "kinetic_energy": "Ge 47%, Sb 46%"}, {"frequency_cm-1": 356, "symmetry": "E (⊥ c)", "relative_intensity": 9, "raman_active": true, "kinetic_energy": "Sc 34%, Ge 30%, Sb 21%"}, {"frequency_cm-1": 360, "symmetry": "A1 (∥ c)", "relative_intensity": 0, "raman_active": true, "kinetic_energy": "Sc 71%, Ge 24%"}, {"frequency_cm-1": 411, "symmetry": "B1", "relative_intensity": null, "raman_active": true, "kinetic_energy": "O 100%"}, {"frequency_cm-1": 429, "symmetry": "A2", "relative_intensity": null, "raman_active": false, "kinetic_energy": "O 100%"}, {"frequency_cm-1": 442, "symmetry": "A1 (∥ c)", "relative_intensity": 100, "raman_active": true, "kinetic_energy": "O 71%"}, {"frequency_cm-1": 456, "symmetry": "E (⊥ c)", "relative_intensity": 1, "raman_active": true, "kinetic_energy": "O 98%", "motion": "stretches Ge–O"}, {"frequency_cm-1": 502, "symmetry": "E (⊥ c)", "relative_intensity": 0, "raman_active": true, "kinetic_energy": "O 92%"}, {"frequency_cm-1": 531, "symmetry": "E (⊥ c)", "relative_intensity": 15, "raman_active": true, "kinetic_energy": "O 96%"}, {"frequency_cm-1": 538, "symmetry": "B2", "relative_intensity": null, "raman_active": true, "kinetic_energy": "O 94%"}, {"frequency_cm-1": 564, "symmetry": "A1 (∥ c)", "relative_intensity": 0, "raman_active": true, "kinetic_energy": "O 98%", "motion": "stretches Ge–O"}, {"frequency_cm-1": 571, "symmetry": "E (⊥ c)", "relative_intensity": 3, "raman_active": true, "kinetic_energy": "O 97%", "motion": "stretches Sb–O"}, {"frequency_cm-1": 572, "symmetry": "B2", "relative_intensity": null, "raman_active": true, "kinetic_energy": "O 95%", "motion": "stretches Ge–O and Sb–O"}, {"frequency_cm-1": 582, "symmetry": "A1 (∥ c)", "relative_intensity": 0, "raman_active": true, "kinetic_energy": "O 100%"}, {"frequency_cm-1": 594, "symmetry": "E (⊥ c)", "relative_intensity": 4, "raman_active": true, "kinetic_energy": "O 95%", "motion": "stretches Sb–O"}, {"frequency_cm-1": 602, "symmetry": "E (⊥ c)", "relative_intensity": 78, "raman_active": true, "kinetic_energy": "O 92%", "motion": "stretches Sb–O"}, {"frequency_cm-1": 621, "symmetry": "A1 (∥ c)", "relative_intensity": 0, "raman_active": true, "kinetic_energy": "O 100%", "motion": "stretches Sb–O"}, {"frequency_cm-1": 663, "symmetry": "B2", "relative_intensity": null, "raman_active": true, "kinetic_energy": "O 85%"}, {"frequency_cm-1": 696, "symmetry": "B2", "relative_intensity": null, "raman_active": true, "kinetic_energy": "O 78%, Sc 15%"}, {"frequency_cm-1": 738, "symmetry": "A1 (∥ c)", "relative_intensity": 0, "raman_active": true, "kinetic_energy": "O 99%", "motion": "stretches Sb–O and Ge–O"}, {"frequency_cm-1": 738, "symmetry": "B2", "relative_intensity": null, "raman_active": true, "kinetic_energy": "O 94%", "motion": "stretches Sb–O and Ge–O"}, {"frequency_cm-1": 783, "symmetry": "A1 (∥ c)", "relative_intensity": 0, "raman_active": true, "kinetic_energy": "O 99%"}, {"frequency_cm-1": 799, "symmetry": "B2", "relative_intensity": null, "raman_active": true, "kinetic_energy": "O 100%"}]}, "structure": {"cell": {"a": 4.631, "c": 9.16}, "sites": [["Sc", "2a", 0, 0, 0], ["Ge", "2a", 0, 0, 0.332], ["Sb", "2a", 0, 0, 0.6668], ["O", "4c", 0.184, 0.184, 0.4934], ["O", "4c", 0.1955, 0.1955, 0.1784], ["O", "4c", 0.2069, 0.2069, 0.8257]], "relaxed_in": "r²SCAN", "starting_structure": "a calculated one from the Alexandria database"}, "ground_state": {"method": "r²SCAN", "program": "dft", "energy_above_hull_meV_per_atom": 48, "magnetic_order": "none"}, "notes_on_the_results": {"notes": ["The Born charges, as means over directions and each element's atoms, are 4.07 for Sc, 4.41 for Ge, 4.95 for Sb and −2.24 for O. A line's dipole needn't follow from the mean Born charges, since their principal values run from −3.13 to −1.31 for O.", "The remaining notes are on the crystal's structure and ground state.", "The crystal lies 48 meV per atom above another structure of this formula, one from our own calculations in space group P321."]}, "run_times": {"this_property": ["r²SCAN DFPT Γ-point phonons, permittivity and Born charges with their ground state (18 atoms, 64 k-points, further k-points of its own for the field's response): 41 s on 16 vCPUs (AMD EPYC)."]}}